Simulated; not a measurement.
{"film": "amorphous InGaZnO₄", "guest": "Mn", "charge": "+3", "method": "Plane-wave PAW DFT in our DFT code, at Γ, in fixed periodic cells with one added atom of the guest. Many starts were proposed by a learned potential, and r²SCAN found every structure here, with a cutoff of 330 eV, coarse grids and a held total spin. Energies are single points at those structures, with a free spin and the program's search for lower electronic states, in r²SCAN, r²SCAN+rVV10 and PBEsol at 570 eV, and in HSE06 and DD-PBE0 at 510 eV. (The cutoffs are smooth, and the program's warnings quote their upper ends, 10% higher.) Another method may prefer another site, spin or path than r²SCAN's. DD-PBE0 is PBE0 with 1/ε∞ of exact exchange, here 0.25. A full shell with a wide gap was tested for a magnetic state only in r²SCAN. There is no spin–orbit coupling, and no thermal or zero-point term. A cell's highest filled and lowest empty Kohn–Sham levels are given where they lie at the guest, shifted for its images, which can put them outside the gap.", "cells": "The film is modelled by 6 periodic cells, with no surface, which were chosen from 8 for a low energy and a wide gap. First the learned potential PET-MAD-S 1.6 quenched them from the melt at a median rate of about 60 K/ps, with springs to keep hot anions from pairing. r²SCAN, in an earlier build of our DFT code, then aged each by keeping whichever of over 100 local disturbances lowered it, and r²SCAN+rVV10 relaxed it to zero stress. This record uses 3 of them.", "check_against_measurements": "This film and charge haven't been checked. In the method's main check, which it missed, singly charged ions' barriers in SiO₂ and As₂Se₃ were about a quarter too low. Six looser comparisons were from 56% too low to 31% too high, and four disputed or doubtful measurements were missed by factors of 2 to 9.", "known_errors": "Cells' barriers scatter by a median 21% of their mean. A missed chain leaves a barrier too high, and a missed site too low. Searched twice as hard from another seed, 11 barriers under 2.8 eV moved by a mean of 7% (37% at worst). Higher ones are usually too high: 11 moved by a mean of 12% (39% at worst), mostly downwards. The RPA, at r²SCAN's structures, differed from 113 full shells' barriers by a mean of 4%, and VASP's r²SCAN from 14 barriers by 1%. In cells four times as large, 9 barriers at charge +1 moved by a mean of 1.4%, and 3 other saddles weren't found again. Real films have rarer and deeper traps, and other defects, than a few small cells do.", "film_alone": {"atoms_in_a_cell": {"Ga": 15, "In": 15, "O": 60, "Zn": 15}, "density_g_per_cm3": 6.12, "r²SCAN_permittivity_at_Γ_as_a_median_of_three_cells": {"static": 12.6, "optical": 3.97}, "gap_at_Γ_eV": {"r²SCAN": 1.51, "r²SCAN+rVV10": 1.47, "PBEsol": 0.96, "HSE06": 2.66, "DD-PBE0": 3.38}}, "definitions": "A cell's barrier is the highest top on the lowest chain of hops found that takes the guest from its lowest site to a site at least 10 Å away, and counts from the lowest site. The search, in r²SCAN, pulled the guest from the low sites in many directions, ran elastic bands between some of them, converged the saddles that mattered, and relaxed to both sides of each. The other methods were run only at the first site and r²SCAN's one or two highest tops, so they can miss their own highest. It's that atom's own barrier, with no field and no other defect. The charge is the whole cell's, and the barrier has no correction for its images. The film's strain energy is that of its atoms as they stand, with the guest taken away, over the untouched film. Its lasting change compares the last site with the first, each emptied and relaxed. Two of the film's atoms count as bonded up to 0.33 Å over their covalent radii's sum, unless both are Si, Ge, B or P and they share two or more N, O or C neighbours. A bond is listed as broken or made only if their distance also changes by over 0.5 Å, and a metal's contacts with metals, Si or Ge aren't listed.", "this_charge's_mean_energy_over_the_stablest_at_mid-gap_eV": {"r²SCAN": 0.0, "HSE06": 0.0}, "mean_barrier_eV": {"r²SCAN": 3.22, "r²SCAN+rVV10": 3.21, "PBEsol": 2.92, "HSE06": 3.38, "DD-PBE0": 3.39}, "methods_spread_percent_of_r²SCAN's": 15, "methods_agree_on_the_cells'_order": true, "rates": {"about": "log₁₀ of the rate a second of such a move, from each method's mean barrier, with an assumed prefactor of 10¹³ a second, no field, and the film and the charge unchanged. An error of 0.2 eV is 1.5 powers of ten at 400 °C.", "100 °C": {"r²SCAN": -30.5, "r²SCAN+rVV10": -30.4, "PBEsol": -26.4, "HSE06": -32.7, "DD-PBE0": -32.8, "r²SCAN's_slowest_and_fastest_cells": [-34.3, -25.5]}, "400 °C": {"r²SCAN": -11.1, "r²SCAN+rVV10": -11.0, "PBEsol": -8.9, "HSE06": -12.3, "DD-PBE0": -12.4, "r²SCAN's_slowest_and_fastest_cells": [-13.2, -8.3]}}, "by_cell": {"cell 1": {"search": "9 paths that a learned potential proposed, 419 pulls and 15 bands met 216 sites and 40 converged saddles, in 17,472 force calls, of which the last 4,923 gained little or nothing. It had gone on from a lower site that was found after it first ended.", "barrier_eV": {"r²SCAN": 3.5, "r²SCAN+rVV10": 3.48, "PBEsol": 3.23, "HSE06": 3.73, "DD-PBE0": 3.74}, "r²SCAN": {"lowest_site": {"film's_bonds_changed": {"broken": {"Ga–O": 2, "Zn–O": 5}, "made": {"Ga–O": 2, "Zn–O": 3}}, "neighbours_Å": "O 1.91, O 1.95, O 1.97, O 1.99, O 2.18, O 2.61", "guest's_Bader_charge_e": 1.82, "cell's_moment_μB": 4.0, "guest's_Hirshfeld_moment_μB": 3.69, "highest_filled_level": {"over_the_film's_valence_edge_eV": -0.28, "share_on_the_guest": 0.51}, "film's_strain_energy_eV": 5.6, "atoms_within_3.6_Å_of_the_guest_xyz": "O 0.76 -1.31 -1.16; O -1.02 1.46 0.79; O -1.24 -1.41 0.61; O 1.51 1.12 -0.65; O -1.44 0.20 -1.63; O 1.33 0.53 2.18; Ga -0.47 -1.06 -2.84; In -2.92 -1.08 -0.77; In -0.34 -3.18 -0.42; Zn 3.23 0.46 0.01; Ga -1.41 1.88 -2.30; Zn 1.12 3.07 -0.44; In -0.04 2.28 2.47; O 0.47 0.52 -3.43; Ga -2.73 2.13 0.50; O -1.57 -2.41 -2.02; Ga 0.58 -0.66 3.42; O 3.22 -1.42 0.38; Ga 2.52 -2.20 -1.18; In 2.35 0.67 -2.64"}, "highest_top": {"distance_from_the_lowest_site_Å": 3.8, "film's_bonds_changed_since_then": {"broken": {"Ga–O": 2, "Zn–O": 6}, "made": {"Ga–O": 4, "Zn–O": 4}}, "neighbours_Å": "O 1.89, O 1.90, O 1.92, O 1.98, O 2.05, Ga 2.45, O 2.57", "guest's_Bader_charge_e": 1.72, "cell's_moment_μB": 4.0, "guest's_Hirshfeld_moment_μB": 3.5, "highest_filled_level": {"over_the_film's_valence_edge_eV": 0.04, "share_on_the_guest": 0.5}, "film's_strain_energy_eV": 7.01, "atoms_within_3.6_Å_of_the_guest_xyz": "O -1.43 -0.65 -1.06; O 1.31 0.33 1.34; O -0.38 1.88 -0.03; O 1.20 -0.67 -1.42; O -0.33 -1.71 1.09; Ga -0.31 1.46 1.94; O -1.99 0.56 1.53; Zn 2.56 -0.66 0.04; Ga -0.16 -1.91 -2.00; Ga -2.20 -1.48 1.02; Zn -1.91 0.87 -2.05; In 0.89 -1.41 2.85; Zn -3.16 1.25 0.17; O -0.40 0.30 3.53"}, "hops": [{"top_eV": 2.8, "neighbours_at_the_top_Å": "O 1.84, O 1.88, O 1.94, O 1.97, O 2.55", "next_site_eV": 2.24, "neighbours_there_Å": "O 1.87, O 1.92, O 1.92, O 1.94, O 2.22, O 2.51, Zn 2.52", "guest_moves_Å": 2.4, "film's_largest_move_Å": 3.2, "lesser_sites_passed": 1}, {"top_eV": 3.5, "neighbours_at_the_top_Å": "O 1.89, O 1.90, O 1.92, O 1.98, O 2.05, Ga 2.45, O 2.57", "next_site_eV": 2.36, "neighbours_there_Å": "O 1.83, O 1.93, O 1.94, O 1.94, O 2.30", "guest_moves_Å": 2.5, "film's_largest_move_Å": 2.1, "lesser_sites_passed": 3}, {"top_eV": 3.49, "neighbours_at_the_top_Å": "O 1.78, O 1.86, O 1.91, O 2.41, Zn 3.07", "next_site_eV": 1.57, "neighbours_there_Å": "O 1.85, O 1.90, O 1.94, O 2.02, O 2.17, Zn 2.55", "guest_moves_Å": 1.5, "film's_largest_move_Å": 1.3}, {"top_eV": 2.15, "neighbours_at_the_top_Å": "O 1.81, O 1.85, O 1.88, O 2.12, O 2.60", "next_site_eV": 1.51, "neighbours_there_Å": "O 1.83, O 1.96, O 1.97, O 1.98, O 2.09", "guest_moves_Å": 2.8, "film's_largest_move_Å": 1.7, "lesser_sites_passed": 4}, {"top_eV": 2.06, "neighbours_at_the_top_Å": "O 1.86, O 1.90, O 1.94, O 2.01, O 2.49, O 2.65", "next_site_eV": 1.13, "neighbours_there_Å": "O 1.84, O 1.88, O 1.93, O 2.13, O 2.28, O 2.40", "guest_moves_Å": 2.7, "film's_largest_move_Å": 1.4, "lesser_sites_passed": 1}, {"top_eV": 2.95, "neighbours_at_the_top_Å": "O 1.83, O 1.90, O 1.96, O 2.04", "next_site_eV": 2.75, "neighbours_there_Å": "O 1.89, O 1.89, O 2.00, O 2.17, O 2.17, O 2.38, Ga 2.52", "guest_moves_Å": 2.6, "film's_largest_move_Å": 1.5, "lesser_sites_passed": 2}], "film's_bonds_changed_at_the_end": {"broken": {"Ga–O": 3, "Zn–O": 5}, "made": {"Ga–O": 2, "Zn–O": 6}}, "lasting_change_in_the_film_eV": -0.71}}, "cell 2": {"search": "12 paths that a learned potential proposed, 334 pulls and 16 bands met 283 sites and 71 converged saddles, in 19,887 force calls, of which the last 5,383 gained little or nothing. It had gone on from a lower site that was found after it first ended.", "barrier_eV": {"r²SCAN": 3.31, "r²SCAN+rVV10": 3.32, "PBEsol": 3.06, "HSE06": 3.42, "DD-PBE0": 3.43}, "r²SCAN": {"lowest_site": {"film's_bonds_changed": {"broken": {"Ga–O": 1, "In–O": 1, "Zn–O": 6}, "made": {"In–O": 1, "Zn–O": 6}}, "neighbours_Å": "O 1.84, O 1.91, O 1.92, O 1.99, O 2.08", "guest's_Bader_charge_e": 1.76, "cell's_moment_μB": 4.0, "guest's_Hirshfeld_moment_μB": 3.59, "highest_filled_level": {"over_the_film's_valence_edge_eV": -0.16, "share_on_the_guest": 0.5}, "film's_strain_energy_eV": 4.85, "atoms_within_3.6_Å_of_the_guest_xyz": "O -0.07 0.08 -1.84; O 0.27 -1.88 0.23; O -0.39 1.88 -0.02; O -1.18 -0.17 1.59; O 1.47 0.19 1.45; In -1.13 1.79 2.08; In 0.69 -1.46 2.55; Zn -1.09 2.15 -1.86; Zn 1.62 -0.38 -2.56; Zn 1.81 -2.47 -0.83; Zn -1.80 -0.59 -2.57; Zn -1.29 -2.96 -0.32; Ga 1.23 3.03 0.17; O 3.03 -0.83 -1.22; In 3.36 0.41 0.50; O 2.71 2.11 -0.48; Ga -2.53 -1.36 2.03; O -2.84 0.87 -1.90"}, "highest_top": {"distance_from_the_lowest_site_Å": 7.8, "film's_bonds_changed_since_then": {"broken": {"Ga–O": 1, "In–O": 1, "Zn–O": 6}, "made": {"Zn–O": 8}}, "neighbours_Å": "O 1.83, O 1.84, O 1.86, O 2.02, O 2.57", "guest's_Bader_charge_e": 1.66, "cell's_moment_μB": 4.0, "guest's_Hirshfeld_moment_μB": 3.47, "highest_filled_level": {"over_the_film's_valence_edge_eV": -0.54, "share_on_the_guest": 0.42}, "film's_strain_energy_eV": 5.16, "atoms_within_3.6_Å_of_the_guest_xyz": "O -0.86 -0.92 -1.33; O 0.40 -1.58 0.85; O 0.92 1.19 1.09; O -1.70 0.31 1.05; O -1.03 1.98 -1.28; Zn -1.23 2.24 0.63; In -0.63 -0.71 2.55; In 0.03 0.65 -2.66; Zn 2.57 1.03 -0.05; Ga -0.11 -2.77 -0.61; O 1.81 1.39 -1.86; Zn -2.92 -0.99 -0.38; O 3.39 -0.70 0.04; O 1.50 -2.78 -1.63"}, "hops": [{"top_eV": 2.89, "neighbours_at_the_top_Å": "O 1.79, O 1.84, O 2.02, O 2.11, O 2.27", "next_site_eV": 0.8, "neighbours_there_Å": "O 1.83, O 1.96, O 1.98, O 2.00, O 2.02", "guest_moves_Å": 3.4, "film's_largest_move_Å": 3.3, "lesser_sites_passed": 7}, {"top_eV": 2.77, "neighbours_at_the_top_Å": "O 1.83, O 1.90, O 2.02, O 2.12, O 2.13, O 2.38", "next_site_eV": 1.46, "neighbours_there_Å": "O 1.84, O 1.97, O 2.02, O 2.05, O 2.08, O 2.57", "guest_moves_Å": 4.1, "film's_largest_move_Å": 2.3, "lesser_sites_passed": 3}, {"top_eV": 2.54, "neighbours_at_the_top_Å": "O 1.85, O 1.85, O 1.89, O 2.06", "next_site_eV": 0.53, "neighbours_there_Å": "O 1.88, O 1.90, O 1.92, O 2.05, O 2.27", "guest_moves_Å": 3.6, "film's_largest_move_Å": 1.9, "lesser_sites_passed": 4}, {"top_eV": 2.1, "neighbours_at_the_top_Å": "O 1.83, O 1.84, O 1.94, O 2.14", "next_site_eV": 0.5, "neighbours_there_Å": "O 1.83, O 1.88, O 1.89, O 1.91", "guest_moves_Å": 0.5, "film's_largest_move_Å": 0.7, "lesser_sites_passed": 5}, {"top_eV": 3.31, "neighbours_at_the_top_Å": "O 1.83, O 1.84, O 1.86, O 2.02, O 2.57", "next_site_eV": 1.09, "neighbours_there_Å": "O 1.85, O 1.88, O 2.00, O 2.11, O 2.21, O 2.59", "guest_moves_Å": 5.2, "film's_largest_move_Å": 2.2, "lesser_sites_passed": 6}, {"top_eV": 3.26, "neighbours_at_the_top_Å": "O 1.84, O 1.84, O 1.89, O 1.98", "next_site_eV": 0.42, "neighbours_there_Å": "O 1.85, O 1.87, O 1.97, O 2.00, O 2.09", "guest_moves_Å": 3.1, "film's_largest_move_Å": 3.6, "lesser_sites_passed": 7}], "film's_bonds_changed_at_the_end": {"broken": {"Zn–O": 7}, "made": {"In–O": 1, "Zn–O": 7}}, "lasting_change_in_the_film_eV": 0.59}}, "cell 3": {"search": "16 paths that a learned potential proposed, 1075 pulls and 32 bands met 563 sites and 132 converged saddles, in 52,649 force calls, of which the last 9,577 gained little or nothing. It had gone on from a lower site that was found after it first ended.", "barrier_eV": {"r²SCAN": 2.85, "r²SCAN+rVV10": 2.83, "PBEsol": 2.47, "HSE06": 3.0, "DD-PBE0": 3.0}, "r²SCAN": {"lowest_site": {"film's_bonds_changed": {"broken": {"Ga–O": 6, "In–O": 5, "Zn–O": 5}, "made": {"Ga–O": 2, "In–O": 4, "Zn–O": 6}}, "neighbours_Å": "O 1.93, O 1.93, O 1.95, O 1.99, O 2.10, O 2.62", "guest's_Bader_charge_e": 1.79, "cell's_moment_μB": 4.0, "guest's_Hirshfeld_moment_μB": 3.64, "highest_filled_level": {"over_the_film's_valence_edge_eV": -0.09, "share_on_the_guest": 0.49}, "film's_strain_energy_eV": 4.75, "atoms_within_3.6_Å_of_the_guest_xyz": "O 0.30 1.23 -1.46; O -0.32 -1.38 1.31; O 1.51 0.52 1.12; O -1.48 -0.79 -1.07; O -1.09 1.49 0.99; O 0.92 -2.02 -1.38; Zn -1.21 2.30 -0.72; Zn 0.60 2.26 1.69; In -0.85 -2.82 -0.31; In -0.68 -0.45 -3.04; In 1.39 -1.30 2.51; Ga 3.22 -0.06 0.59; Zn -2.08 -1.31 2.33; O 2.87 -1.82 1.13"}, "highest_top": {"distance_from_the_lowest_site_Å": 6.3, "film's_bonds_changed_since_then": {"broken": {"Ga–O": 1, "In–O": 2, "Zn–O": 8}, "made": {"Ga–O": 3, "In–O": 1, "Zn–O": 8}}, "neighbours_Å": "O 1.83, O 1.86, O 1.86, O 2.02, O 2.57", "guest's_Bader_charge_e": 1.74, "cell's_moment_μB": 4.0, "guest's_Hirshfeld_moment_μB": 3.58, "film's_strain_energy_eV": 6.54, "atoms_within_3.6_Å_of_the_guest_xyz": "O 1.65 0.71 0.33; O -1.02 -1.49 -0.46; O -0.19 0.91 -1.62; O 0.26 -0.93 1.78; O -1.81 1.77 0.42; Zn -2.12 0.61 -1.56; Ga 2.12 -0.63 1.56; Ga -0.80 -2.40 1.09; In 0.46 3.00 -0.29; Ga 1.20 1.21 -2.86; Ga -3.20 0.75 1.07; O 0.23 3.02 1.68; O 2.52 -2.28 0.90; O -3.55 -0.34 -0.39"}, "hops": [{"top_eV": 2.63, "neighbours_at_the_top_Å": "O 1.82, O 1.85, O 1.99, O 2.05, O 2.63", "next_site_eV": 0.57, "neighbours_there_Å": "O 1.96, O 1.99, O 2.01, O 2.04, O 2.07", "guest_moves_Å": 4.3, "film's_largest_move_Å": 2.9, "lesser_sites_passed": 9}, {"top_eV": 2.85, "neighbours_at_the_top_Å": "O 1.83, O 1.86, O 1.86, O 2.02, O 2.57", "next_site_eV": 0.64, "neighbours_there_Å": "O 1.83, O 1.87, O 1.94, O 1.95, O 2.58", "guest_moves_Å": 4.4, "film's_largest_move_Å": 2.7, "lesser_sites_passed": 5}, {"top_eV": 1.73, "neighbours_at_the_top_Å": "O 1.91, O 2.01, O 2.02, O 2.15, O 2.31, O 2.40", "next_site_eV": 0.8, "neighbours_there_Å": "O 1.83, O 1.88, O 1.94, O 1.95, O 2.57", "guest_moves_Å": 0.0, "film's_largest_move_Å": 0.6, "lesser_sites_passed": 3}, {"top_eV": 2.54, "neighbours_at_the_top_Å": "O 1.89, O 1.92, O 2.03, O 2.04, O 2.48", "next_site_eV": 1.53, "neighbours_there_Å": "O 1.80, O 1.97, O 1.98, O 2.06, O 2.19", "guest_moves_Å": 1.5, "film's_largest_move_Å": 1.1, "lesser_sites_passed": 3}, {"top_eV": 2.32, "neighbours_at_the_top_Å": "O 1.83, O 1.89, O 1.97, O 2.03", "next_site_eV": 0.64, "neighbours_there_Å": "O 1.83, O 1.98, O 1.99, O 2.04, O 2.20, O 2.55", "guest_moves_Å": 2.2, "film's_largest_move_Å": 2.7, "lesser_sites_passed": 3}, {"top_eV": 2.82, "neighbours_at_the_top_Å": "O 1.80, O 1.93, O 1.96, O 1.98, O 2.34", "next_site_eV": 1.87, "neighbours_there_Å": "O 1.79, O 1.97, O 1.98, O 2.04, O 2.09", "guest_moves_Å": 2.6, "film's_largest_move_Å": 3.1, "lesser_sites_passed": 1}], "film's_bonds_changed_at_the_end": {"broken": {"Ga–O": 5, "In–O": 7, "Zn–O": 15}, "made": {"Ga–O": 9, "In–O": 7, "Zn–O": 14}}, "lasting_change_in_the_film_eV": 2.14}}}, "doubts": ["Some of these results are doubtful; see the notes after them."], "notes_on_the_results": {"doubts": ["In cell 3 the guest leaves the film damaged, so a lower way probably exists, which may be a collective one."]}, "run_times": ["further relaxations at one charge, in r²SCAN at the searches' cutoff, in our DFT code, 3 runs (106 atoms): 146 to 170 s each on one H100.", "a stretch of the search for hops, in r²SCAN at the searches' cutoff, in our DFT code, 15 runs (106 atoms): 631 to 3,273 s each on one H100.", "searches for saddles and their ends with a learned potential, and not DFT, 12 runs (106 atoms): 268 to 826 s each on one shared H100.", "saddles from proposed paths, in r²SCAN at the searches' cutoff, in our DFT code, 6 runs (106 atoms): 186 to 392 s each on one H100.", "relaxations of the film with the guest taken out, in r²SCAN at the searches' cutoff, in our DFT code, 6 runs (105 atoms): 142 to 651 s each on 4 vCPUs (AMD EPYC 9755).", "single points in r²SCAN, with the search for lower states, in our DFT code, 15 runs (105 to 106 atoms): 73 to 770 s each on 8 vCPUs (AMD EPYC 9755).", "bands that could complete a lower chain, in r²SCAN at the searches' cutoff, in our DFT code, 6 runs (106 atoms): 31 to 102 s each on one H100.", "single points in r²SCAN, then r²SCAN+rVV10, then PBEsol, with the search for lower states, in our DFT code, 9 runs (106 atoms): 192 to 292 s each on 8 vCPUs (AMD EPYC 9755).", "single points in HSE06, then DD-PBE0, with the search for lower states, in our DFT code, 9 runs (106 atoms): 31 to 46 s each on one H100."]}